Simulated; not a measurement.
{"series": "Ions by the loss of H from MH3(CF3), in the gas", "what_changes": "the central atom, M", "about": "These values are gathered from the members' own records, and the series may have further members that aren't given here. A pair of members is compared in the methods that have both. The methods disagree on it if two put it in opposite orders, each by more than any stated margin, and it's otherwise too close to tell if one is within that margin. Signs are counted likewise. A percentage is null where the mean size is within the margin. Agreement between methods doesn't show that they're right.", "quantities": [{"quantity": "the threshold at 0 K of dissociative attachment, with the electron on what is lost, in eV", "methods_and_checks": ["A threshold is the least energy that an electron has to bring for the parts at rest, with no barrier or resonance calculated, and a negative one means that the step gives out energy. Single points in PySCF, in a triple-zeta basis with diffuse functions (quadruple zeta for CCSD(T)), on ωB97X-D3(BJ) structures, with a shared spin–orbit shift and, unless the value is vertical, zero-point energy. A member may never have been made. Each ion has the lowest form that any start reached. Other isomers weren't searched for, and may lie lower. Thresholds of attachment aren't checked against measurements."], "members": [{"member": "e⁻ + SiH3(CF3) → SiH2(CF3) + H⁻", "ωB97M-V": 3.21, "PBE0-D3(BJ)": 3.17, "r²SCAN-D4": 3.08, "B2GP-PLYP-D3(BJ)": 3.37, "CCSD(T)": 3.24}, {"member": "e⁻ + GeH3(CF3) → GeH2(CF3) + H⁻", "ωB97M-V": 2.83, "PBE0-D3(BJ)": 2.91, "r²SCAN-D4": 2.82, "B2GP-PLYP-D3(BJ)": 3.06, "CCSD(T)": 2.93}, {"member": "e⁻ + SnH3(CF3) → SnH2(CF3) + H⁻", "ωB97M-V": 2.46, "PBE0-D3(BJ)": 2.52, "r²SCAN-D4": 2.42, "B2GP-PLYP-D3(BJ)": 2.64, "CCSD(T)": 2.52}], "agreement": {"margin": 0.05, "all methods": {"on_each_member's_sign": {"agree": 3, "disagree": 0}, "on_each_pair's_order": {"agree": 3, "disagree": 0}}, "PBE0-D3(BJ) against ωB97M-V": {"on_each_member's_sign": {"agree": 3, "disagree": 0}, "on_each_pair's_order": {"agree": 3, "disagree": 0}, "mean_difference": 0.0333, "mean_absolute_difference_as_percent_of_the_mean_size": 2.1, "mean_absolute_difference_in_changes_between_members_as_percent_of_their_mean_size": 16.0}, "r²SCAN-D4 against ωB97M-V": {"on_each_member's_sign": {"agree": 3, "disagree": 0}, "on_each_pair's_order": {"agree": 3, "disagree": 0}, "mean_difference": -0.06, "mean_absolute_difference_as_percent_of_the_mean_size": 2.1, "mean_absolute_difference_in_changes_between_members_as_percent_of_their_mean_size": 16.0}, "B2GP-PLYP-D3(BJ) against ωB97M-V": {"on_each_member's_sign": {"agree": 3, "disagree": 0}, "on_each_pair's_order": {"agree": 3, "disagree": 0}, "mean_difference": 0.19, "mean_absolute_difference_as_percent_of_the_mean_size": 6.7, "mean_absolute_difference_in_changes_between_members_as_percent_of_their_mean_size": 9.3}, "CCSD(T) against ωB97M-V": {"on_each_member's_sign": {"agree": 3, "disagree": 0}, "on_each_pair's_order": {"agree": 3, "disagree": 0}, "mean_difference": 0.0633, "mean_absolute_difference_as_percent_of_the_mean_size": 2.2, "mean_absolute_difference_in_changes_between_members_as_percent_of_their_mean_size": 9.3}}}, {"quantity": "the threshold at 0 K of dissociative ionisation, in eV", "methods_and_checks": ["A threshold is the least energy that an electron has to bring for the parts at rest, with no barrier or resonance calculated, and a negative one means that the step gives out energy. Single points in PySCF, in a triple-zeta basis with diffuse functions (quadruple zeta for CCSD(T)), on ωB97X-D3(BJ) structures, with a shared spin–orbit shift and, unless the value is vertical, zero-point energy. A member may never have been made. Each ion has the lowest form that any start reached. Other isomers weren't searched for, and may lie lower. The check that follows covers only the members that are marked as within it. On 16 measured thresholds of dissociative ionisation (of halomethanes, three hydrides and three carbonyls), ωB97M-V is off by a mean of 0.25 eV (2.1%), which passes the limit of 3% that was set beforehand, as do its trends."], "members": [{"member": "e⁻ + SiH3(CF3) → SiH2(CF3)⁺ (rearranged) + H + 2 e⁻", "note": "SiH2(CF3)⁺ has 1 stretched or broken C–F bond (2.76 Å) and 1 new Si–F contact at a bonding distance (1.57 Å). So this value isn't comparable with an intact ion's.", "ωB97M-V": 10.57, "PBE0-D3(BJ)": 10.64, "r²SCAN-D4": 10.6, "B2GP-PLYP-D3(BJ)": 10.5, "CCSD(T)": 10.61}, {"member": "e⁻ + GeH3(CF3) → GeH2(CF3)⁺ + H + 2 e⁻", "ωB97M-V": 11.94, "PBE0-D3(BJ)": 11.87, "r²SCAN-D4": 12.0, "B2GP-PLYP-D3(BJ)": 11.93, "CCSD(T)": 12.1}, {"member": "e⁻ + SnH3(CF3) → SnH2(CF3)⁺ + H + 2 e⁻", "ωB97M-V": 11.22, "PBE0-D3(BJ)": 11.09, "r²SCAN-D4": 11.19, "B2GP-PLYP-D3(BJ)": 11.15, "CCSD(T)": 11.29}], "agreement": {"margin": 0.05, "all methods": {"on_each_member's_sign": {"agree": 3, "disagree": 0}, "on_each_pair's_order": {"agree": 3, "disagree": 0}}, "PBE0-D3(BJ) against ωB97M-V": {"on_each_member's_sign": {"agree": 3, "disagree": 0}, "on_each_pair's_order": {"agree": 3, "disagree": 0}, "mean_difference": -0.0433, "mean_absolute_difference_as_percent_of_the_mean_size": 0.8, "mean_absolute_difference_in_changes_between_members_as_percent_of_their_mean_size": 14.6}, "r²SCAN-D4 against ωB97M-V": {"on_each_member's_sign": {"agree": 3, "disagree": 0}, "on_each_pair's_order": {"agree": 3, "disagree": 0}, "mean_difference": 0.02, "mean_absolute_difference_as_percent_of_the_mean_size": 0.4, "mean_absolute_difference_in_changes_between_members_as_percent_of_their_mean_size": 6.6}, "B2GP-PLYP-D3(BJ) against ωB97M-V": {"on_each_member's_sign": {"agree": 3, "disagree": 0}, "on_each_pair's_order": {"agree": 3, "disagree": 0}, "mean_difference": -0.05, "mean_absolute_difference_as_percent_of_the_mean_size": 0.4, "mean_absolute_difference_in_changes_between_members_as_percent_of_their_mean_size": 4.4}, "CCSD(T) against ωB97M-V": {"on_each_member's_sign": {"agree": 3, "disagree": 0}, "on_each_pair's_order": {"agree": 3, "disagree": 0}, "mean_difference": 0.09, "mean_absolute_difference_as_percent_of_the_mean_size": 0.8, "mean_absolute_difference_in_changes_between_members_as_percent_of_their_mean_size": 8.8}}}, {"quantity": "the threshold at 0 K of dissociative attachment, with the electron on what remains, in eV", "methods_and_checks": ["A threshold is the least energy that an electron has to bring for the parts at rest, with no barrier or resonance calculated, and a negative one means that the step gives out energy. Single points in PySCF, in a triple-zeta basis with diffuse functions (quadruple zeta for CCSD(T)), on ωB97X-D3(BJ) structures, with a shared spin–orbit shift and, unless the value is vertical, zero-point energy. A member may never have been made. Each ion has the lowest form that any start reached. Other isomers weren't searched for, and may lie lower. Thresholds of attachment aren't checked against measurements."], "members": [{"member": "e⁻ + SiH3(CF3) → SiH2(CF3)⁻ + H", "ωB97M-V": 1.68, "PBE0-D3(BJ)": 1.66, "r²SCAN-D4": 1.69, "B2GP-PLYP-D3(BJ)": 1.76, "CCSD(T)": 1.72}, {"member": "e⁻ + GeH3(CF3) → GeH2(CF3)⁻ + H", "ωB97M-V": 1.13, "PBE0-D3(BJ)": 1.15, "r²SCAN-D4": 1.14, "B2GP-PLYP-D3(BJ)": 1.18, "CCSD(T)": 1.19}, {"member": "e⁻ + SnH3(CF3) → SnH2(CF3)⁻ + H", "ωB97M-V": 0.6, "PBE0-D3(BJ)": 0.58, "r²SCAN-D4": 0.55, "B2GP-PLYP-D3(BJ)": 0.55, "CCSD(T)": 0.58}], "agreement": {"margin": 0.05, "all methods": {"on_each_member's_sign": {"agree": 3, "disagree": 0}, "on_each_pair's_order": {"agree": 3, "disagree": 0}}, "PBE0-D3(BJ) against ωB97M-V": {"on_each_member's_sign": {"agree": 3, "disagree": 0}, "on_each_pair's_order": {"agree": 3, "disagree": 0}, "mean_difference": -0.00667, "mean_absolute_difference_as_percent_of_the_mean_size": 1.8, "mean_absolute_difference_in_changes_between_members_as_percent_of_their_mean_size": 3.7}, "r²SCAN-D4 against ωB97M-V": {"on_each_member's_sign": {"agree": 3, "disagree": 0}, "on_each_pair's_order": {"agree": 3, "disagree": 0}, "mean_difference": -0.01, "mean_absolute_difference_as_percent_of_the_mean_size": 2.1, "mean_absolute_difference_in_changes_between_members_as_percent_of_their_mean_size": 5.6}, "B2GP-PLYP-D3(BJ) against ωB97M-V": {"on_each_member's_sign": {"agree": 3, "disagree": 0}, "on_each_pair's_order": {"agree": 3, "disagree": 0}, "mean_difference": 0.0267, "mean_absolute_difference_as_percent_of_the_mean_size": 5.3, "mean_absolute_difference_in_changes_between_members_as_percent_of_their_mean_size": 12.0}, "CCSD(T) against ωB97M-V": {"on_each_member's_sign": {"agree": 3, "disagree": 0}, "on_each_pair's_order": {"agree": 3, "disagree": 0}, "mean_difference": 0.0267, "mean_absolute_difference_as_percent_of_the_mean_size": 3.5, "mean_absolute_difference_in_changes_between_members_as_percent_of_their_mean_size": 7.4}}}]}